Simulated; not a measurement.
{"formula": "YMg", "space_group": "P4/nmm", "property": "magnetic ordering temperature, exchange couplings and magnons", "method": {"name": "r²SCAN linear response, with a classical Monte Carlo", "program": "The DFT code and UppASD 6.0.2"}, "notes": ["The spins are turned slightly, with all the electrons free to relax, and the energy is mapped on E = −Σ J e·e over pairs of unit vectors, so a positive J favours parallel spins.", "The response is on a k-mesh of 250 points, with 172 empty bands and a smearing of 0.1 eV.", "The model leaves out anisotropy, which can hold a collinear order against a small gain.", "The Curie–Weiss temperature is much rougher than an ordering temperature, and can have the wrong sign where couplings compete.", "A coupling's neighbours are the number of such pairs that an atom of its first site has, on average.", "The remaining notes are on the crystal's structure and ground state.", "r²SCAN can give a metal moments that are too large, or that the real one lacks, and can choose the wrong order."], "caution": "Some of these results are doubtful; see the notes after them.", "structure": {"origin_choice": 2, "cell": {"a": 3.5, "c": 9.195}, "sites": [["Y", "2c", 0.25, 0.25, 0.1428], ["Mg", "2c", 0.25, 0.25, 0.6025]], "relaxed_in": "r²SCAN", "starting_structure": "a calculated one from the Alexandria database"}, "values": {"neel_temperature_K": null, "mean_field_temperature_K": null, "curie_weiss_temperature_K": 34, "model_keeps_the_order": false, "magnon_bandwidth_meV": null, "mean_spins_with_what_they_induce_μB": {"Y": 0.28}, "chief_couplings": [{"pair": "Y–Y", "distance_Å": 3.5, "neighbours": 2, "spins": "opposed", "J_meV": 3.4}, {"pair": "Y–Y", "distance_Å": 3.5, "neighbours": 2, "spins": "parallel", "J_meV": 0.9}, {"pair": "Y–Y", "distance_Å": 3.61, "neighbours": 1, "spins": "opposed", "J_meV": 8.7}, {"pair": "Y–Y", "distance_Å": 3.61, "neighbours": 2, "spins": "parallel", "J_meV": 6.4}, {"pair": "Y–Y", "distance_Å": 3.61, "neighbours": 1, "spins": "parallel", "J_meV": 3.8}, {"pair": "Y–Y", "distance_Å": 4.95, "neighbours": 2, "spins": "parallel", "J_meV": -2.1}, {"pair": "Y–Y", "distance_Å": 4.95, "neighbours": 2, "spins": "opposed", "J_meV": -1.5}, {"pair": "Y–Y", "distance_Å": 6.12, "neighbours": 8, "spins": "75% opposed", "J_meV": -1.7}, {"pair": "Y–Y", "distance_Å": 7.0, "neighbours": 4, "spins": "opposed", "J_meV": -1.6}, {"pair": "Y–Y", "distance_Å": 7.02, "neighbours": 1, "spins": "opposed", "J_meV": -0.8}, {"pair": "Y–Y", "distance_Å": 7.02, "neighbours": 3, "spins": "parallel", "J_meV": -0.1}, {"pair": "Y–Y", "distance_Å": 7.83, "neighbours": 2, "spins": "parallel", "J_meV": 0.7}, {"pair": "Y–Y", "distance_Å": 7.83, "neighbours": 2, "spins": "opposed", "J_meV": -0.5}, {"pair": "Y–Y", "distance_Å": 7.83, "neighbours": 4, "spins": "half opposed", "J_meV": 0.1}, {"pair": "Y–Y", "distance_Å": 8.59, "neighbours": 2, "spins": "opposed", "J_meV": 0.45}, {"pair": "Y–Y", "distance_Å": 8.59, "neighbours": 6, "spins": "67% opposed", "J_meV": 0.19}]}, "ground_state": {"method": "r²SCAN", "program": "dft", "energy_above_hull_meV_per_atom": 68, "magnetic_order": "antiferromagnetic", "kind_of_order_is_decided_in_this_method": false}, "notes_on_the_results": {"notes": ["No d or f shell in it has a moment of over 0.25 μB, so the model takes the atoms with the largest moments for its spins. Such moments needn't act as rigid spins, so its temperatures may be far off.", "In this calculation it is a metal.", "All of one atom's couplings add up to: Y +13.6 meV. In such a sum each counts as positive where it favours this order. The model fades them out between 7 and 14 Å, and each sum is of the faded ones, though the chief couplings are given whole. Pairs that the crystal's symmetry relates have different couplings in this order, which no Heisenberg model on a rigid lattice would give. One cause may be that the order strains the cell, so that the pairs' lengths differ from those listed by up to 0.03 Å. The couplings are therefore averaged, and then add up to: Y +22.4 meV. In the model, parallel spins lie 6.8 meV per spin above this order, with the structure held.", "Cooled in UppASD, the model ends in a spiral or canted state, 3.2 meV per spin below this order. That gain is 22.2% of the cooled state's energy. In that state the Y–Y pairs at 3.61 Å that are opposed in this order have a mean cosine of +0.15, and the Y–Y pairs at 3.61 Å that are parallel in this order have a mean cosine of +0.71. That is for the averaged couplings. With those that were calculated, a small turn lowers this order's energy markedly, so a canted state or another order may lie lower.", "In a classical Monte Carlo (UppASD) the cooled state orders at 57 K, against 109 K in mean field. Since that state isn't the collinear order that was calculated, neither of its temperatures is given as a value. Couplings from small turns may not hold so far from the calculated order, so they suggest only that turning some spins would lower it. Moments this small change their size as they turn, which the model leaves out, so the temperatures may be wrong by a factor of two or more.", "The remaining notes are on the crystal's structure and ground state.", "The crystal lies 68 meV per atom above another structure of this formula, a measured one (COD 1539461) in space group Pm-3m.", "The magnetic order is undecided, since the lowest states are too close to rank with confidence.", "In its magnetic order, a distortion strains the crystal by up to 0.3%, which is averaged out in the structure that is given."]}, "run_times": {"this_property": ["r²SCAN single point (16 atoms, 32 k-points, spin-polarised, light settings): 9 s on 4 vCPUs (AMD EPYC).", "r²SCAN single point with exchange couplings (16 atoms, 250 k-points, spin-polarised): 59 min on 16 vCPUs (AMD EPYC).", "UppASD, classical Heisenberg Monte Carlo temperature scan with the model's ground state (8 spins and 848 couplings per cell, supercells of some thousands of spins): 50 s on 16 vCPUs (AMD EPYC).", "Together these used 16 vCPU-hours."]}}